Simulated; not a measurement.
{"formula": "K2HgGeTe4", "space_group": "I-42m", "property": "effective masses", "method": {"name": "r²SCAN+rVV10 without spin–orbit coupling or phonons, as the bare bands' conductivity masses, averaged over each edge's carriers at 300 K", "program": "The DFT code and BoltzTraP2 26.3.1", "known_error": "In our tests against HSE06 with spin–orbit coupling, r²SCAN's mean masses were 8% off for the electrons of 12 semiconductors and 13% off for the holes of nine, which were mostly too light."}, "notes": ["A carrier's mass is the harmonic mean over directions.", "The distance to the next band is the least at one k-point, among the states within 0.1 eV of the edge.", "Spin–orbit coupling on its heavy atoms can change the masses markedly.", "Coordinates of k are in the reciprocal axes of the conventional cell.", "The remaining notes are on the crystal's structure and ground state.", "With spin–orbit coupling a gap in r²SCAN+rVV10 is usually too narrow, so it needn't be nearer the real one than the gap without."], "caution": "Some of these results are doubtful; see the notes after them.", "values": {"electron_mass_mₑ": 0.28, "electron_density_of_states_mass_mₑ": 0.27, "effective_density_of_conduction_states_at_300_K_per_cm3": 3.5e+18, "conduction_bottom_at": "zone-boundary point k = (1, 0, 0)", "distance_to_the_next_conduction_band_eV": 2.52, "hole_mass_mₑ": 0.79, "hole_masses_by_direction_mₑ": {"in the ab plane": 0.71, "along c": 1.0}, "hole_density_of_states_mass_mₑ": 2.3, "effective_density_of_valence_states_at_300_K_per_cm3": 8.6e+19, "valence_top_at": "near k = (0.21, 0.21, 0)", "distance_to_the_next_valence_band_eV": 0.0}, "structure": {"cell": {"a": 8.504, "c": 7.238}, "sites": [["K", "4c", 0, 0.5, 0], ["Hg", "2a", 0, 0, 0], ["Ge", "2b", 0, 0, 0.5], ["Te", "8i", 0.1714, 0.1714, 0.2768]], "relaxed_in": "r²SCAN+rVV10", "starting_structure": "a calculated one, made by putting other elements into a structure from the Materials Project or the Crystallography Open Database and relaxing it with the learned potential PET-OMat"}, "ground_state": {"method": "r²SCAN+rVV10", "program": "dft", "energy_above_hull_meV_per_atom": 0, "magnetic_order": "none"}, "notes_on_the_results": {"notes": ["With spin–orbit coupling the valence top is at Γ, so the holes' masses may differ from these.", "The remaining notes are on the crystal's structure and ground state.", "In r²SCAN+rVV10, a gap as narrow as this crystal's is often half the real one, or less."]}, "run_times": {"this_property": ["r²SCAN+rVV10 single point with band energies, 2 runs (8 atoms, 5×5×5 k-mesh): 17 s (bands at 1 k-point) and 33 s (bands at 27 k-points) on 4 vCPUs (Intel Xeon).", "r²SCAN+rVV10 single point with band energies, 5 runs (8 atoms, 5×5×5 k-mesh): from 10 s (bands at 155 k-points) to 31 s (bands at 320 k-points) on 16 vCPUs, summing to 1.8 min.", "BoltzTraP2, band interpolation and Boltzmann transport (8 atoms, 4 bands, 646 irreducible k-points): 11 s on 4 vCPUs (Intel Xeon).", "Together these used 33 vCPU-minutes."]}}